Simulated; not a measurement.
{"formula": "YGa2", "space_group": "P6/mmm", "property": "relaxed structure and ground state", "method": {"name": "r²SCAN", "program": "ABINIT 10.8.3", "in_general": "The crystal is relaxed with density functional theory in ABINIT, a plane-wave PAW code, using r²SCAN, a meta-GGA functional, with spin. DFT starts from a learned potential's guess (PET-MAD or PET-OMat) where that lies near the starting structure, and from the starting structure too where the guess goes far. A few collinear magnetic orders are tried wherever a moment survives, and the relaxation keeps the starting symmetry unless such an order lowers it. All this is at 0 K, for perfectly ordered crystals, without zero-point energy, spin–orbit coupling, a Hubbard U or long-range dispersion forces. ABINIT's PAW files are the JTH set, which was made with PBE."}, "values": {"volume_Å3_per_atom": 20.83, "density_g_per_cm3": 6.07, "formation_energy_eV_per_atom": -0.772, "band_gap_eV": 0.0, "magnetic_order": "none"}, "structure": {"cell": {"a": 4.176, "c": 4.138}, "sites": [["Y", "1a", 0, 0, 0], ["Ga", "2d", "1/3", "2/3", 0.5]], "relaxed_in": "r²SCAN", "starting_structure": "a measured one from the Crystallography Open Database", "before_relaxation": {"space_group": "P6/mmm", "cell": {"a": 4.217, "c": 4.111}, "sites": [["Y", "1a", 0, 0, 0], ["Ga", "2d", "1/3", "2/3", 0.5]]}}, "measured": ["Measured at an unlisted temperature: a = 4.217 Å and c = 4.111 Å (Yatsenko et al., Journal of the Less-Common Metals 64, 185, 1979; COD 1523117). The relaxed volume is 1.3% smaller."], "notes_on_the_results": {"notes": ["Relaxed YGa₂: space group P6/mmm, 3 atoms in the primitive cell, 20.83 Å³ per atom, 6.07 g/cm³", "Neighbours: Y has 12 Ga at 3.18 Å. Ga has 3 Ga at 2.41 Å and 6 Y at 3.18 Å.", "Formation energy: −0.772 eV per atom, from hcp Y (space group P6_3/mmc, ferromagnetic in r²SCAN, unlike the real metal; the moments lower it by about 40 meV per atom) and α-Ga (space group Cmce).", "Magnetism: no moments. No lower state came from starting with parallel spins.", "Band gap (r²SCAN): none, so it is a metal. The density of states at the Fermi level, averaged over about 0.1 eV, is 0.36 per eV per atom."]}, "run_times": {"this_calculation": ["ABINIT, r²SCAN single point, 3 runs (3 atoms, light settings): from 37 s (8×8×8 k-mesh) to 1.7 min (8×8×8 k-mesh, spin-polarised) on 16 vCPUs, summing to 3.2 min.", "The learned potential PET-OMat, finite-difference Hessian to precondition DFT's relaxation, 2 runs (3 atoms): 9 to 10 s each on 4 vCPUs (AMD EPYC).", "ABINIT, r²SCAN relaxation, 2 runs (3 atoms): 2.7 min (392 k-points, 4 steps) and 4.3 min (13×13×13 k-mesh, 3 steps) on 16 vCPUs.", "ABINIT, r²SCAN single point with band energies (3 atoms, 10×10×10 k-mesh, bands at 171 k-points): 2.2 min on 16 vCPUs (Intel Xeon).", "Together these used 3.3 vCPU-hours."]}}